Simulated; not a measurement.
{"formula": "Pb2MgTeO6", "space_group": "Fm-3m", "property": "large polarons", "method": {"name": "r²SCAN, by Fröhlich's model and Feynman's solution of it, from the band masses, the Born charges and the vibrations at Γ", "program": "dft", "known_error": "In our tests on six simple semiconductors and halides, the electrons' coupling lay within 20% of the value that follows from measurements in five (listed by Devreese, arXiv:cond-mat/0004497) and was half of it in CuCl (whose measured phonon we took from memory), and holes, edges of d or f bands and compounds of Pb, Bi or Po weren't tested."}, "notes": ["Spin–orbit coupling is left out. Where an edge is made of the levels of Pb or Te, other than s levels, it can change that carrier's mass severalfold, and the other values change with the mass.", "Masses are in electron masses, at the polar phonons' energy from each band edge, and α is the Fröhlich coupling. The model leaves out short-range forces, which can trap a carrier whatever its α.", "The remaining notes are on the crystal's structure and ground state.", "The gap in r²SCAN is typically 20 to 30% too narrow, by our tests.", "With spin–orbit coupling a gap in r²SCAN is usually too narrow, so it needn't be nearer the real one than the gap without."], "caution": "Some of these results are doubtful; see the notes after them.", "values": {"electron_frohlich_coupling": null, "electron_polaron_binding_meV": null, "electron_polaron_mass_m_e": null, "hole_frohlich_coupling": null, "hole_polaron_binding_meV": null, "hole_polaron_mass_m_e": null, "mean_longitudinal_polar_phonon_meV": null}, "structure": {"cell": {"a": 7.985}, "sites": [["Pb", "8c", 0.25, 0.25, 0.25], ["Mg", "4a", 0, 0, 0], ["Te", "4b", 0.5, 0.5, 0.5], ["O", "24e", 0.2595, 0, 0]], "relaxed_in": "r²SCAN", "starting_structure": "a measured one from the Crystallography Open Database"}, "ground_state": {"method": "r²SCAN", "program": "dft", "energy_above_hull_meV_per_atom": 6, "magnetic_order": "none"}, "notes_on_the_results": {"notes": ["A vibration at Γ is imaginary, at 105i cm⁻¹, so the crystal would distort. That vibration's kinetic energy is 100% O.", "ε∞ is 5.11. What follows is for the undistorted crystal, and leaves out any vibration that stays imaginary with the long wave's own field. By the others, 1/ε∞ − 1/ε₀, as a mean over directions, is 0.207, which is over 1/ε∞, as it can be only in an unstable crystal. The longitudinal polar modes that screen most lie between 18 and 91 meV. One mean stands for them only roughly. Of all this, only ε∞ counts as a value.", "Electrons, at Γ: the conductivity mass is 0.49, and α uses ⟨√m⟩² = 0.49. Summed over the polar modes, α is 2.73, and with a mean phonon of 42 meV the length √(ħ/2mω) is 13.5 Å. The polaron is bound by 120 meV, and its mass is 0.86. None of these numbers for the electrons counts as a value, since the crystal would distort.", "Holes, at X: the conductivity mass is 0.76, and α uses ⟨√m⟩² = 0.90. Summed over the polar modes, α is 3.68, and with a mean phonon of 42 meV the length √(ħ/2mω) is 10.0 Å. The polaron is bound by 164 meV, and its mass is 2.3. With the band's anisotropy, the coupling is taken to add to the polaron's mass as α = 4.46 would in a round band. By direction and band, the masses run from about 0.31 to 1.6 or more, so one mass stands for them only roughly. None of these numbers for the holes counts as a value, since the crystal would distort."]}, "run_times": {"this_property": ["r²SCAN DFPT Γ-point phonons, permittivity and Born charges with their ground state (10 atoms, 4×4×4 k-mesh, further k-points of its own for the field's response): 39 s on 4 vCPUs (AMD EPYC).", "r²SCAN single point with band energies, 2 runs (10 atoms, 4×4×4 k-mesh): 8 s (bands at 49 k-points) and 9 s (bands at 56 k-points) on 4 vCPUs (AMD EPYC).", "Together these used 3.7 vCPU-minutes."]}}